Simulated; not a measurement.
{"formula": "BaSrCaWO6", "space_group": "Cm", "property": "Pockels effect", "method": {"name": "r²SCAN perturbation theory for χ⁽²⁾, the Raman tensors, the Born charges and the vibrations at Γ, in a clamped cell at 0 K and at low optical frequency", "program": "The DFT code, with our own scripts for combining those by Veithen, Gonze and Ghosez's formula", "known_error": "In our tests of χ⁽²⁾, from which the electrons' part follows, on 17 crystals with gaps over 1.5 eV in r²SCAN, a main entry was typically 15% from the one measured with infrared light and at worst 3 times it, in NaNO₂, and small entries were far rougher."}, "notes": ["The electrons' response keeps r²SCAN's own gap, which is about 3.6 eV on its k-mesh, though a mesh can miss the band edges. The electrons' part of r doesn't rest on the vibrations, and is given for its own best directions.", "Here x lies along a, and z is normal to a and b.", "The values leave out spin–orbit coupling.", "The remaining notes are on the crystal's structure and ground state.", "In a wide-gap oxide of Ti, V, Nb, Ta, Mo or W, the gap in r²SCAN is typically 0 to 15% below the measured edge of absorption, by our tests."], "structure": {"cell": {"a": 10.121, "b": 5.87, "c": 5.92, "beta": 125.15}, "sites": [["Ba", "2a", 0, 0, 0], ["Sr", "2a", 0.4975, 0, 0.4826], ["Ca", "2a", 0.2501, 0, 0.747], ["W", "2a", 0.7487, 0, 0.2472], ["O", "2a", 0.5236, 0, 0.9388], ["O", "2a", 0.976, 0, 0.5315], ["O", "4b", 0.2093, 0.2769, 0.4419], ["O", "4b", 0.2861, 0.2605, 0.0681]], "relaxed_in": "r²SCAN", "starting_structure": "a calculated one from the Materials Project"}, "values": {"largest_r_pm_per_V": null, "largest_n3r_pm_per_V": null, "largest_n3r_over_the_permittivity_along_the_field_pm_per_V": null, "largest_electrons_part_pm_per_V": 0.28, "refractive_indices_for_light_polarised": {"at θ = 43° from z and φ = 0° from x": 2.019, "along b": 2.019, "at θ = 47° from z and φ = 180° from x": 2.024}}, "ground_state": {"method": "r²SCAN", "program": "dft", "energy_above_hull_meV_per_atom": 14, "magnetic_order": "none"}, "notes_on_the_results": {"notes": ["No r is given. A polar vibration, at 7i cm⁻¹, is too near zero to tell whether the crystal would distort, since for such a vibration a real frequency under 29 cm⁻¹ can't be told from an imaginary one. That vibration's kinetic energy is 69% O and 28% Sr."]}, "run_times": {"this_property": ["r²SCAN DFPT Raman tensors and χ⁽²⁾ with their ground state (10 atoms, 3×3×3 k-mesh, 5×5×5 k-mesh for the density and further k-points of its own for the field's response): 1.7 min on 16 vCPUs (AMD EPYC).", "r²SCAN DFPT Γ-point phonons, permittivity and Born charges with their ground state (10 atoms, 4×4×4 k-mesh, further k-points of its own for the field's response): 38 s on 16 vCPUs (Intel Xeon).", "Together these used 37 vCPU-minutes."]}}